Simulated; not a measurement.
{"series": "Loss of PH3 from B(PH3)Z3 as a neutral molecule, in the gas", "what_changes": "the ligand Z, which stays", "about": "These values are gathered from the members' own records, and the series may have further members that aren't given here. A pair of members is compared in the methods that have both. The methods disagree on it if two put it in opposite orders, each by more than any stated margin, and it's otherwise too close to tell if one is within that margin. Signs are counted likewise. A percentage is null where the mean size is within the margin. Agreement between methods doesn't show that they're right.", "quantities": [{"quantity": "the reaction's enthalpy at 298 K, in kJ/mol", "methods_and_checks": ["Single points, in Gaussian bases, on PBE0-D3(BJ) structures, with shared vibrational and spin–orbit terms. CCSD(T) is in a triple-zeta basis, with MP2's correction to quadruple zeta. A member may never have been made. The check that follows covers only the members that are marked as within it. On 25 measured binding enthalpies of neutral ligands (mostly CO on transition metals, and amines and ethers on group 13), ωB97M-V is off by a mean of 13 kJ/mol (12%), and misses the marks that were set beforehand."], "members": [{"member": "BH3(PH3) (Z = H)", "note": "It's within the check.", "ωB97M-V": 94.4, "PBE0-D3(BJ)": 118.8, "r²SCAN-D4": 116.3, "ωB97M(2)": 95.3, "CCSD(T)": 90.0}, {"member": "BMe3(PH3) (Z = Me)", "note": "It's within the check.", "ωB97M-V": 3.9, "PBE0-D3(BJ)": 20.8, "r²SCAN-D4": 13.4, "ωB97M(2)": 8.9, "CCSD(T)": 9.6}, {"member": "BF3(PH3) (Z = F)", "note": "It's within the check. In the lowest form found, PH3 is only loosely held, over 1.3 times the sum of the covalent radii from the centre.", "ωB97M-V": 9.9, "PBE0-D3(BJ)": 11.4, "r²SCAN-D4": 11.4, "ωB97M(2)": 8.5, "CCSD(T)": 7.4}, {"member": "BCl3(PH3) (Z = Cl)", "note": "It's within the check.", "ωB97M-V": 19.5, "PBE0-D3(BJ)": 35.3, "r²SCAN-D4": 26.5, "ωB97M(2)": 21.3, "CCSD(T)": 21.6}, {"member": "BBr3(PH3) (Z = Br)", "note": "It's within the check.", "ωB97M-V": 41.3, "PBE0-D3(BJ)": 58.2, "r²SCAN-D4": 47.2, "ωB97M(2)": 45.0, "CCSD(T)": 44.6}], "agreement": {"margin": 4.0, "all methods": {"on_each_member's_sign": {"agree": 4, "disagree": 0, "too_close_to_tell": 1}, "on_each_pair's_order": {"agree": 9, "disagree": 1}}, "PBE0-D3(BJ) against ωB97M-V": {"on_each_member's_sign": {"agree": 4, "disagree": 0, "too_close_to_tell": 1}, "on_each_pair's_order": {"agree": 9, "disagree": 1}, "mean_difference": 15.1, "mean_absolute_difference_as_percent_of_the_mean_size": 44.7, "mean_absolute_difference_in_changes_between_members_as_percent_of_their_mean_size": 22.1}, "r²SCAN-D4 against ωB97M-V": {"on_each_member's_sign": {"agree": 4, "disagree": 0, "too_close_to_tell": 1}, "on_each_pair's_order": {"agree": 9, "disagree": 0, "too_close_to_tell": 1}, "mean_difference": 9.16, "mean_absolute_difference_as_percent_of_the_mean_size": 27.1, "mean_absolute_difference_in_changes_between_members_as_percent_of_their_mean_size": 20.9}, "ωB97M(2) against ωB97M-V": {"on_each_member's_sign": {"agree": 4, "disagree": 0, "too_close_to_tell": 1}, "on_each_pair's_order": {"agree": 9, "disagree": 0, "too_close_to_tell": 1}, "mean_difference": 2.0, "mean_absolute_difference_as_percent_of_the_mean_size": 7.6, "mean_absolute_difference_in_changes_between_members_as_percent_of_their_mean_size": 7.3}, "CCSD(T) against ωB97M-V": {"on_each_member's_sign": {"agree": 4, "disagree": 0, "too_close_to_tell": 1}, "on_each_pair's_order": {"agree": 9, "disagree": 0, "too_close_to_tell": 1}, "mean_difference": 0.84, "mean_absolute_difference_as_percent_of_the_mean_size": 10.7, "mean_absolute_difference_in_changes_between_members_as_percent_of_their_mean_size": 12.2}}}, {"quantity": "the length of the bond that breaks, in Å", "methods_and_checks": ["Relaxed in PBE0-D3(BJ), in the DFT code. On 33 measured gas-phase bond lengths, PBE0-D3(BJ) is off by a mean of 0.009 Å (0.5%), and passes the marks that were set beforehand."], "members": [{"member": "BH3(PH3) (Z = H)", "PBE0-D3(BJ)": 1.911}, {"member": "BMe3(PH3) (Z = Me)", "PBE0-D3(BJ)": 2.006}, {"member": "BCl3(PH3) (Z = Cl)", "PBE0-D3(BJ)": 1.991}, {"member": "BBr3(PH3) (Z = Br)", "PBE0-D3(BJ)": 1.951}]}]}